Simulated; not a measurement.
{"series": "on α-cristobalite SiO₂(101) with 4.9 single silanols per nm²: first SiMe₃(NMe₂) binds at O–H and loses NMe₂ as HNMe₂; and in this step a precursor of Al displaces the grafted silyl group, which leaves with Me", "what_changes": "the rest of the precursor", "about": "These values are gathered from the members' own records, and the series may have further members that aren't given here. A pair of members is compared in the methods that have both. The methods disagree on it if two put it in opposite orders, each by more than any stated margin, and it's otherwise too close to tell if one is within that margin. Signs are counted likewise. A percentage is null where the mean size is within the margin. Agreement between methods doesn't show that they're right.", "quantities": [{"quantity": "the barrier from the lowest earlier minimum on the surface to the saddle, in eV", "methods_and_checks": ["Plane-wave PAW DFT on slabs in the DFT code, with no zero-point terms. A learned potential proposed the structures, r²SCAN+rVV10 converged them, and any other method is a single point on those. This sort of step hasn't been checked against measurements. Where 17 of our saddles' energies from the gas were set against experiments, mostly for small molecules on silicon and metals, r²SCAN+rVV10 was off by 0.38 eV on average (70% of their mean size), and too low in 16. On the same structures the error was 0.30 eV (55%) in rev-vdW-DF2, 0.28 eV (51%) in RPBE. RPBE has no dispersion term, so can put a state that dispersion binds, as it does a large adsorbed molecule, far too high. The methods' agreement is therefore also counted without it."], "members": [{"member": "AlMe₂(OiPr) monomer", "note": "Its own record lists a doubt.", "r²SCAN+rVV10": 1.94, "HSE06-D3(BJ)": 2.04, "rev-vdW-DF2": 1.91, "RPBE": 2.2, "ωB97M-V": 1.93}, {"member": "AlMe₃ monomer", "r²SCAN+rVV10": 2.16, "HSE06-D3(BJ)": 2.3, "rev-vdW-DF2": 2.14, "RPBE": 2.58, "ωB97M-V": 2.19}, {"member": "Al₂Me₆", "note": "Its own record lists a doubt. Its path starts with a bond already parted, so its barrier may be only a later part's.", "r²SCAN+rVV10": 2.16, "HSE06-D3(BJ)": 2.25, "rev-vdW-DF2": 2.13, "RPBE": 2.63, "ωB97M-V": 2.11}, {"member": "[AlMe₂(OiPr)]₂", "note": "Only a part of the step has a saddle."}], "agreement": {"margin": 0.03, "all methods but RPBE": {"on_each_member's_sign": {"agree": 3, "disagree": 0}, "on_each_pair's_order": {"agree": 2, "disagree": 0, "too_close_to_tell": 1}}, "all methods": {"on_each_member's_sign": {"agree": 3, "disagree": 0}, "on_each_pair's_order": {"agree": 2, "disagree": 1}}, "HSE06-D3(BJ) against r²SCAN+rVV10": {"on_each_member's_sign": {"agree": 3, "disagree": 0}, "on_each_pair's_order": {"agree": 2, "disagree": 0, "too_close_to_tell": 1}, "mean_difference": 0.11, "mean_absolute_difference_as_percent_of_the_mean_size": 5.3, "mean_absolute_difference_in_changes_between_members_as_percent_of_their_mean_size": 22.7}, "rev-vdW-DF2 against r²SCAN+rVV10": {"on_each_member's_sign": {"agree": 3, "disagree": 0}, "on_each_pair's_order": {"agree": 2, "disagree": 0, "too_close_to_tell": 1}, "mean_difference": -0.0267, "mean_absolute_difference_as_percent_of_the_mean_size": 1.3, "mean_absolute_difference_in_changes_between_members_as_percent_of_their_mean_size": 4.5}, "ωB97M-V against r²SCAN+rVV10": {"on_each_member's_sign": {"agree": 3, "disagree": 0}, "on_each_pair's_order": {"agree": 2, "disagree": 0, "too_close_to_tell": 1}, "mean_difference": -0.01, "mean_absolute_difference_as_percent_of_the_mean_size": 1.4, "mean_absolute_difference_in_changes_between_members_as_percent_of_their_mean_size": 36.4}, "RPBE against r²SCAN+rVV10": {"on_each_member's_sign": {"agree": 3, "disagree": 0}, "on_each_pair's_order": {"agree": 2, "disagree": 0, "too_close_to_tell": 1}, "mean_difference": 0.383, "mean_absolute_difference_as_percent_of_the_mean_size": 18.4, "mean_absolute_difference_in_changes_between_members_as_percent_of_their_mean_size": 95.5}}}, {"quantity": "the largest rise on the whole way from the reactants to the products, any desorption included, in eV", "methods_and_checks": ["Plane-wave PAW DFT on slabs in the DFT code, with no zero-point terms. A learned potential proposed the structures, r²SCAN+rVV10 converged them, and any other method is a single point on those. This sort of step hasn't been checked against measurements. Where 17 of our saddles' energies from the gas were set against experiments, mostly for small molecules on silicon and metals, r²SCAN+rVV10 was off by 0.38 eV on average (70% of their mean size), and too low in 16. On the same structures the error was 0.30 eV (55%) in rev-vdW-DF2, 0.28 eV (51%) in RPBE. RPBE has no dispersion term, so can put a state that dispersion binds, as it does a large adsorbed molecule, far too high. The methods' agreement is therefore also counted without it."], "members": [{"member": "AlMe₂(OiPr) monomer", "note": "Its own record lists a doubt.", "r²SCAN+rVV10": 1.94, "HSE06-D3(BJ)": 2.04, "rev-vdW-DF2": 1.91, "RPBE": 2.2, "ωB97M-V": 1.93}, {"member": "AlMe₃ monomer", "r²SCAN+rVV10": 2.16, "HSE06-D3(BJ)": 2.3, "rev-vdW-DF2": 2.14, "RPBE": 2.58, "ωB97M-V": 2.19}, {"member": "Al₂Me₆", "note": "Its own record lists a doubt. Its path starts with a bond already parted, so its barrier may be only a later part's.", "r²SCAN+rVV10": 2.16, "HSE06-D3(BJ)": 2.25, "rev-vdW-DF2": 2.13, "RPBE": 3.05, "ωB97M-V": 2.11}, {"member": "[AlMe₂(OiPr)]₂", "r²SCAN+rVV10": 2.96, "HSE06-D3(BJ)": 3.06, "rev-vdW-DF2": 2.83, "RPBE": 3.45, "ωB97M-V": 2.98}], "agreement": {"margin": 0.03, "all methods but RPBE": {"on_each_member's_sign": {"agree": 4, "disagree": 0}, "on_each_pair's_order": {"agree": 5, "disagree": 0, "too_close_to_tell": 1}}, "all methods": {"on_each_member's_sign": {"agree": 4, "disagree": 0}, "on_each_pair's_order": {"agree": 5, "disagree": 1}}, "HSE06-D3(BJ) against r²SCAN+rVV10": {"on_each_member's_sign": {"agree": 4, "disagree": 0}, "on_each_pair's_order": {"agree": 5, "disagree": 0, "too_close_to_tell": 1}, "mean_difference": 0.107, "mean_absolute_difference_as_percent_of_the_mean_size": 4.7, "mean_absolute_difference_in_changes_between_members_as_percent_of_their_mean_size": 4.9}, "rev-vdW-DF2 against r²SCAN+rVV10": {"on_each_member's_sign": {"agree": 4, "disagree": 0}, "on_each_pair's_order": {"agree": 5, "disagree": 0, "too_close_to_tell": 1}, "mean_difference": -0.0525, "mean_absolute_difference_as_percent_of_the_mean_size": 2.3, "mean_absolute_difference_in_changes_between_members_as_percent_of_their_mean_size": 10.8}, "ωB97M-V against r²SCAN+rVV10": {"on_each_member's_sign": {"agree": 4, "disagree": 0}, "on_each_pair's_order": {"agree": 5, "disagree": 0, "too_close_to_tell": 1}, "mean_difference": -0.0025, "mean_absolute_difference_as_percent_of_the_mean_size": 1.2, "mean_absolute_difference_in_changes_between_members_as_percent_of_their_mean_size": 8.8}, "RPBE against r²SCAN+rVV10": {"on_each_member's_sign": {"agree": 4, "disagree": 0}, "on_each_pair's_order": {"agree": 5, "disagree": 0, "too_close_to_tell": 1}, "mean_difference": 0.515, "mean_absolute_difference_as_percent_of_the_mean_size": 22.3, "mean_absolute_difference_in_changes_between_members_as_percent_of_their_mean_size": 64.1}}}, {"quantity": "the saddle's energy from the gas, in eV", "methods_and_checks": ["Plane-wave PAW DFT on slabs in the DFT code, with no zero-point terms. A learned potential proposed the structures, r²SCAN+rVV10 converged them, and any other method is a single point on those. This sort of step hasn't been checked against measurements. Where 17 of our saddles' energies from the gas were set against experiments, mostly for small molecules on silicon and metals, r²SCAN+rVV10 was off by 0.38 eV on average (70% of their mean size), and too low in 16. On the same structures the error was 0.30 eV (55%) in rev-vdW-DF2, 0.28 eV (51%) in RPBE. RPBE has no dispersion term, so can put a state that dispersion binds, as it does a large adsorbed molecule, far too high. The methods' agreement is therefore also counted without it."], "members": [{"member": "AlMe₂(OiPr) monomer", "note": "Its own record lists a doubt.", "r²SCAN+rVV10": 0.32, "HSE06-D3(BJ)": 0.44, "rev-vdW-DF2": 0.5, "RPBE": 2.14, "ωB97M-V": 0.38}, {"member": "AlMe₃ monomer", "r²SCAN+rVV10": 0.97, "HSE06-D3(BJ)": 1.07, "rev-vdW-DF2": 1.13, "RPBE": 2.48, "ωB97M-V": 1.01}, {"member": "Al₂Me₆", "note": "Its own record lists a doubt. Its path starts with a bond already parted, so its barrier may be only a later part's.", "r²SCAN+rVV10": 1.36, "HSE06-D3(BJ)": 1.37, "rev-vdW-DF2": 1.43, "RPBE": 3.05, "ωB97M-V": 1.26}, {"member": "[AlMe₂(OiPr)]₂", "note": "Only a part of the step has a saddle."}], "agreement": {"margin": 0.03, "all methods but RPBE": {"on_each_member's_sign": {"agree": 3, "disagree": 0}, "on_each_pair's_order": {"agree": 3, "disagree": 0}}, "all methods": {"on_each_member's_sign": {"agree": 3, "disagree": 0}, "on_each_pair's_order": {"agree": 3, "disagree": 0}}, "HSE06-D3(BJ) against r²SCAN+rVV10": {"on_each_member's_sign": {"agree": 3, "disagree": 0}, "on_each_pair's_order": {"agree": 3, "disagree": 0}, "mean_difference": 0.0767, "mean_absolute_difference_as_percent_of_the_mean_size": 8.7, "mean_absolute_difference_in_changes_between_members_as_percent_of_their_mean_size": 10.6}, "rev-vdW-DF2 against r²SCAN+rVV10": {"on_each_member's_sign": {"agree": 3, "disagree": 0}, "on_each_pair's_order": {"agree": 3, "disagree": 0}, "mean_difference": 0.137, "mean_absolute_difference_as_percent_of_the_mean_size": 15.5, "mean_absolute_difference_in_changes_between_members_as_percent_of_their_mean_size": 10.6}, "ωB97M-V against r²SCAN+rVV10": {"on_each_member's_sign": {"agree": 3, "disagree": 0}, "on_each_pair's_order": {"agree": 3, "disagree": 0}, "mean_difference": 0.0, "mean_absolute_difference_as_percent_of_the_mean_size": 7.5, "mean_absolute_difference_in_changes_between_members_as_percent_of_their_mean_size": 15.4}, "RPBE against r²SCAN+rVV10": {"on_each_member's_sign": {"agree": 3, "disagree": 0}, "on_each_pair's_order": {"agree": 3, "disagree": 0}, "mean_difference": 1.67, "mean_absolute_difference_as_percent_of_the_mean_size": 189.4, "mean_absolute_difference_in_changes_between_members_as_percent_of_their_mean_size": 29.8}}}, {"quantity": "the adsorption energy, in eV", "methods_and_checks": ["Plane-wave PAW DFT on slabs in the DFT code, with no zero-point terms. A learned potential proposed the structures, r²SCAN+rVV10 converged them, and any other method is a single point on those. This sort of step hasn't been checked against measurements. Where 17 of our saddles' energies from the gas were set against experiments, mostly for small molecules on silicon and metals, r²SCAN+rVV10 was off by 0.38 eV on average (70% of their mean size), and too low in 16. On the same structures the error was 0.30 eV (55%) in rev-vdW-DF2, 0.28 eV (51%) in RPBE. RPBE has no dispersion term, so can put a state that dispersion binds, as it does a large adsorbed molecule, far too high. The methods' agreement is therefore also counted without it."], "members": [{"member": "AlMe₂(OiPr) monomer", "note": "Its own record lists a doubt.", "r²SCAN+rVV10": -1.62, "HSE06-D3(BJ)": -1.6, "rev-vdW-DF2": -1.4, "RPBE": -0.06, "ωB97M-V": -1.55}, {"member": "AlMe₃ monomer", "r²SCAN+rVV10": -1.19, "HSE06-D3(BJ)": -1.23, "rev-vdW-DF2": -1.01, "RPBE": -0.1, "ωB97M-V": -1.18}, {"member": "Al₂Me₆", "note": "Its own record lists a doubt. Its path starts with a bond already parted, so its barrier may be only a later part's.", "r²SCAN+rVV10": -0.8, "HSE06-D3(BJ)": -0.88, "rev-vdW-DF2": -0.7, "RPBE": 0.42, "ωB97M-V": -0.85}, {"member": "[AlMe₂(OiPr)]₂", "r²SCAN+rVV10": -0.95, "HSE06-D3(BJ)": -1.02, "rev-vdW-DF2": -0.82, "RPBE": 0.5, "ωB97M-V": -1.0}], "agreement": {"margin": 0.03, "all methods but RPBE": {"on_each_member's_sign": {"agree": 4, "disagree": 0}, "on_each_pair's_order": {"agree": 6, "disagree": 0}}, "all methods": {"on_each_member's_sign": {"agree": 2, "disagree": 2}, "on_each_pair's_order": {"agree": 4, "disagree": 2}}, "HSE06-D3(BJ) against r²SCAN+rVV10": {"on_each_member's_sign": {"agree": 4, "disagree": 0}, "on_each_pair's_order": {"agree": 6, "disagree": 0}, "mean_difference": -0.0425, "mean_absolute_difference_as_percent_of_the_mean_size": 4.6, "mean_absolute_difference_in_changes_between_members_as_percent_of_their_mean_size": 12.2}, "rev-vdW-DF2 against r²SCAN+rVV10": {"on_each_member's_sign": {"agree": 4, "disagree": 0}, "on_each_pair's_order": {"agree": 6, "disagree": 0}, "mean_difference": 0.158, "mean_absolute_difference_as_percent_of_the_mean_size": 13.8, "mean_absolute_difference_in_changes_between_members_as_percent_of_their_mean_size": 15.2}, "ωB97M-V against r²SCAN+rVV10": {"on_each_member's_sign": {"agree": 4, "disagree": 0}, "on_each_pair's_order": {"agree": 6, "disagree": 0}, "mean_difference": -0.005, "mean_absolute_difference_as_percent_of_the_mean_size": 3.9, "mean_absolute_difference_in_changes_between_members_as_percent_of_their_mean_size": 15.6}, "RPBE against r²SCAN+rVV10": {"on_each_member's_sign": {"agree": 2, "disagree": 2}, "on_each_pair's_order": {"agree": 4, "disagree": 2}, "mean_difference": 1.33, "mean_absolute_difference_as_percent_of_the_mean_size": 116.7, "mean_absolute_difference_in_changes_between_members_as_percent_of_their_mean_size": 60.7}}}, {"quantity": "the reaction energy, in eV", "methods_and_checks": ["Plane-wave PAW DFT on slabs in the DFT code, with no zero-point terms. A learned potential proposed the structures, r²SCAN+rVV10 converged them, and any other method is a single point on those. This sort of step hasn't been checked against measurements. Where 17 of our saddles' energies from the gas were set against experiments, mostly for small molecules on silicon and metals, r²SCAN+rVV10 was off by 0.38 eV on average (70% of their mean size), and too low in 16. On the same structures the error was 0.30 eV (55%) in rev-vdW-DF2, 0.28 eV (51%) in RPBE. RPBE has no dispersion term, so can put a state that dispersion binds, as it does a large adsorbed molecule, far too high. The methods' agreement is therefore also counted without it."], "members": [{"member": "AlMe₂(OiPr) monomer", "note": "Its own record lists a doubt.", "r²SCAN+rVV10": -1.6, "HSE06-D3(BJ)": -1.5, "rev-vdW-DF2": -1.46, "RPBE": -1.1, "ωB97M-V": -1.52}, {"member": "AlMe₃ monomer", "r²SCAN+rVV10": -1.14, "HSE06-D3(BJ)": -1.02, "rev-vdW-DF2": -1.01, "RPBE": -0.89, "ωB97M-V": -1.07}, {"member": "Al₂Me₆", "note": "Its own record lists a doubt. Its path starts with a bond already parted, so its barrier may be only a later part's.", "r²SCAN+rVV10": -1.08, "HSE06-D3(BJ)": -1.09, "rev-vdW-DF2": -0.99, "RPBE": -0.47, "ωB97M-V": -1.12}, {"member": "[AlMe₂(OiPr)]₂", "r²SCAN+rVV10": -1.07, "HSE06-D3(BJ)": -1.1, "rev-vdW-DF2": -0.99, "RPBE": -0.36, "ωB97M-V": -1.07}], "agreement": {"margin": 0.03, "all methods but RPBE": {"on_each_member's_sign": {"agree": 4, "disagree": 0}, "on_each_pair's_order": {"agree": 3, "disagree": 2, "too_close_to_tell": 1}}, "all methods": {"on_each_member's_sign": {"agree": 4, "disagree": 0}, "on_each_pair's_order": {"agree": 3, "disagree": 2, "too_close_to_tell": 1}}, "HSE06-D3(BJ) against r²SCAN+rVV10": {"on_each_member's_sign": {"agree": 4, "disagree": 0}, "on_each_pair's_order": {"agree": 3, "disagree": 2, "too_close_to_tell": 1}, "mean_difference": 0.045, "mean_absolute_difference_as_percent_of_the_mean_size": 5.3, "mean_absolute_difference_in_changes_between_members_as_percent_of_their_mean_size": 33.9}, "rev-vdW-DF2 against r²SCAN+rVV10": {"on_each_member's_sign": {"agree": 4, "disagree": 0}, "on_each_pair's_order": {"agree": 3, "disagree": 0, "too_close_to_tell": 3}, "mean_difference": 0.11, "mean_absolute_difference_as_percent_of_the_mean_size": 9.0, "mean_absolute_difference_in_changes_between_members_as_percent_of_their_mean_size": 13.3}, "ωB97M-V against r²SCAN+rVV10": {"on_each_member's_sign": {"agree": 4, "disagree": 0}, "on_each_pair's_order": {"agree": 3, "disagree": 1, "too_close_to_tell": 2}, "mean_difference": 0.0275, "mean_absolute_difference_as_percent_of_the_mean_size": 3.9, "mean_absolute_difference_in_changes_between_members_as_percent_of_their_mean_size": 26.1}, "RPBE against r²SCAN+rVV10": {"on_each_member's_sign": {"agree": 4, "disagree": 0}, "on_each_pair's_order": {"agree": 5, "disagree": 0, "too_close_to_tell": 1}, "mean_difference": 0.518, "mean_absolute_difference_as_percent_of_the_mean_size": 42.3, "mean_absolute_difference_in_changes_between_members_as_percent_of_their_mean_size": 90.3}}}]}